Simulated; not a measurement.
{"formula": "Sr2AgGa7", "space_group": "P-4m2", "property": "orbital make-up of the electronic states", "method": {"name": "r²SCAN, with Löwdin's projections of the states", "program": "our DFT code", "known_error": "In our tests on 61 crystals, our DFT code and VASP agreed within 0.05 eV on a centre and 1 point on a share nine times in ten, but another choice of orbitals often changes a share by 10 to 60% of itself, and typically moves a centre by 0.1 eV, or by 0.3 for an early metal's d and 0.7 for a metal's p."}, "notes": ["Our DFT code projects the states on free atoms' orbitals, made orthogonal by Löwdin's method, and our own script averages over energy, so counts and shares are approximate.", "A shell's centre is the mean energy of the middle 80% of its filled states, over all its element's atoms, and its marks are the means around their 10% and 90% points. Its count includes its share of the bonds, so a formally empty shell has one too.", "Energies are from the Fermi level, and states are counted down to −12 eV, or −17 for Ga 4s and Ga 4p. A shell may have gaps between its marks, so its centre is a mean and needn't be a level. Weight in a distant band can pull a mark far out, and the centre too.", "Densities of states are of both spins, and are converged to about 5%, except beside narrow peaks and in dips. Those at the Fermi level are averaged over about 0.1 eV, so beside a steep edge they take in its tail.", "The rest of the states lies in shells that aren't named, such as most elements' outer s, or in no orbital, as between the atoms. Most metals' empty p shells aren't projected on, so their neighbours' counts and shares take in part of that weight.", "The empty d shell of Sr is projected on for the shares, and not for the counts.", "The d shell of Sr is wide enough to take in part of the neighbours' states, so its weight at the Fermi level can be too high."], "values": {"filled_shells": {"Ag 4d": {"electrons_per_atom": 9.7, "centre_eV": -5.24, "lower_mark_eV": -6.1, "upper_mark_eV": -4.2}, "Ga 4s": {"electrons_per_atom": 1.1, "centre_eV": -6.56, "lower_mark_eV": -9.6, "upper_mark_eV": -2.2}, "Ga 4p": {"electrons_per_atom": 2.4, "centre_eV": -3.17, "lower_mark_eV": -7.8, "upper_mark_eV": -0.7}}, "states_at_the_fermi_level_per_eV_per_atom": 0.26, "mean_states_per_eV_per_atom_in_ranges_from_the_fermi_level": {"−1.5 to 0 eV": 0.37, "−0.3 to 0 eV": 0.29, "0 to 0.3 eV": 0.27, "0 to 1.5 eV": 0.27}, "shares_at_the_fermi_level_percent": {"Ga 4p": 65, "Sr 4d": 20, "Ga 4s": 8, "Ag 4d": 3, "the rest": 5}, "states_at_the_fermi_level_per_eV_per_atom_of_its_element": {"Sr 4d": 0.25, "Ag 4d": 0.067, "Ga 4s": 0.028, "Ga 4p": 0.24}}, "structure": {"cell": {"a": 4.406, "c": 10.839}, "sites": [["Sr", "2g", 0, 0.5, 0.2524], ["Ag", "1a", 0, 0, 0], ["Ga", "1b", 0.5, 0.5, 0], ["Ga", "1c", 0.5, 0.5, 0.5], ["Ga", "1d", 0, 0, 0.5], ["Ga", "2g", 0, 0.5, 0.6325], ["Ga", "2g", 0, 0.5, 0.8665]], "relaxed_in": "r²SCAN", "starting_structure": "a calculated one from the Alexandria database"}, "ground_state": {"method": "r²SCAN", "program": "our DFT code", "energy_above_hull_meV_per_atom": 1, "magnetic_order": "none"}, "notes_on_the_results": {"notes": ["Within 1.5 eV of the Fermi level the density of states, per eV and atom and averaged over about 0.1 eV, is highest (0.52) at the upper end of that range. Within 1.5 eV of the Fermi level it is lowest (0.094) at +0.80 eV."]}, "run_times": {"this_property": ["Our DFT code, r²SCAN single point with density of states, 2 runs (10 atoms, 256 k-points, 1,350-point k-mesh for the density of states): 29 to 42 s each on 16 vCPUs (AMD EPYC).", "Of these, the runs added for the analysis of the shells (methods run: r²SCAN) used 11 vCPU-minutes.", "Of these, the runs added for the analysis of the Fermi level (methods run: r²SCAN) used 7.7 vCPU-minutes.", "A calculation may also rest on runs that weren't added for it."]}}